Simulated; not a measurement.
{"formula": "Ba2Pd", "space_group": "P6_3mc", "property": "electric field gradients and quadrupole couplings", "method": {"name": "r²SCAN+rVV10", "program": "our DFT code", "known_error": "In our tests on 74 crystals, 83 quadrupole couplings of various elements lay typically 10% from the measured ones, and within 25% four times in five, though small ones can be far off."}, "notes": ["The gradients are for atoms at rest. Vzz is the tensor's principal value of largest size. A coupling is the size of eQVzz/h, for the isotope's tabulated quadrupole moment Q (Stone, IAEA, INDC(NDS)-0833, 2021). A site's number counts its element's sites in the structure's order.", "The gradient at Pd is what is left of large parts that cancel. In our repeats of gradients over 0.3 × 10²¹ V/m² that passed our other checks, our DFT code's and VASP's sizes differed by over a quarter at 3 of 36 sites of Pd and 12 of 55 of Pt."], "caution": "Some of these results are doubtful; see the notes after them.", "structure": {"cell": {"a": 4.567, "c": 14.919}, "sites": [["Ba", "2a", 0, 0, 0], ["Ba", "2b", "1/3", "2/3", 0.2302], ["Pd", "2b", "1/3", "2/3", 0.6149]], "relaxed_in": "r²SCAN+rVV10", "starting_structure": "a calculated one from the Open Quantum Materials Database"}, "values": {"sites": {"Ba1": {"Vzz_1e21_V_per_m2": 1.09, "asymmetry": 0.0, "Vzz_axis": "along c", "isotope": "137Ba", "quadrupole_coupling_size_MHz": 6.21, "highest_NQR_line_MHz": 3.11}, "Ba2": {"Vzz_1e21_V_per_m2": 0.51, "asymmetry": 0.0, "Vzz_axis": "along c", "isotope": "137Ba", "quadrupole_coupling_size_MHz": 2.94, "highest_NQR_line_MHz": 1.47}, "Pd": {"Vzz_1e21_V_per_m2": -0.93, "asymmetry": 0.0, "isotope": "105Pd", "quadrupole_coupling_size_MHz": 14.9, "highest_NQR_line_MHz": 4.48}}}, "ground_state": {"method": "r²SCAN+rVV10", "program": "our DFT code", "energy_above_hull_meV_per_atom": 0, "magnetic_order": "none"}, "notes_on_the_results": {"notes": ["At Pd, a coarser mesh of k-points may change the gradient by up to a quarter, or by 0.04 × 10²¹ V/m² where it is small."]}, "run_times": {"this_property": ["Our DFT code, r²SCAN+rVV10 single point with electric field gradients (6 atoms, 1,944 k-points): 12 s on 16 vCPUs (AMD EPYC).", "Our DFT code, r²SCAN+rVV10 single point with electric field gradients (6 atoms, 980 k-points): 22 s on 4 vCPUs (AMD EPYC).", "Together these used 4.7 vCPU-minutes."]}}